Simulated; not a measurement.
{"formula": "LiTlZnF4", "space_group": "P2_1/m", "property": "refractive index and optical absorption", "method": {"name": "r²SCAN by independent particles, moved to HSE06's gap, without excitons, local fields, phonons or spin–orbit coupling", "program": "dft", "known_error": "In our tests on 54 crystals with direct gaps over 1.2 eV, it missed the refractive index measured below the gap by 3% on average, while Abbe numbers were about a quarter too high, and absorption near the edge was often only half the measured."}, "notes": ["If p, d or f levels of Tl form a band edge, spin–orbit coupling mixes them, which can shrink the spread between polarisations.", "The onsets share the error of HSE06's gap. In our tests on ten halides of Tl or Pb, HSE06 without spin–orbit coupling missed the measured gap by 0.3 eV on average, either way.", "In our tests on five halides of Tl or Pb, HSE06's gap with the coupling was 0.4 to 1.0 eV narrower than the measured one.", "Coordinates of k are in the reciprocal axes of the conventional cell.", "The remaining notes are on the crystal's structure and ground state.", "Without spin–orbit coupling, the gap in r²SCAN of a halide of Tl or Pb is typically about 10% too narrow.", "With spin–orbit coupling a gap in r²SCAN is usually too narrow, so it needn't be nearer the real one than the gap without."], "caution": "Some of these results are doubtful; see the notes after them.", "values": {"refractive_index_at_long_wavelengths": 1.66, "electronic_permittivity": 2.77, "refractive_index_at_589_nm": 1.69, "refractive_index_at_589_nm_by_polarisation": {"at 30° from a": 1.68, "along b": 1.7, "at 41° from c": 1.71}, "birefringence_at_long_wavelengths": 0.026, "birefringence_at_589_nm": 0.03, "abbe_number": 32, "onset_of_direct_absorption_at_1_per_μm_eV": 5.29, "onset_above_band_gap_eV": 0.05, "onset_of_direct_absorption_at_10_per_μm_eV": 5.55, "direct_absorption_at_589_nm_per_μm": 0, "efficiency_of_an_ideal_solar_cell_0.5_μm_thick_by_direct_absorption_percent": 0.0}, "structure": {"cell": {"a": 5.05, "b": 5.571, "c": 7.452, "beta": 101.52}, "sites": [["Li", "2e", 0.1399, 0.25, 0.0166], ["Tl", "2e", 0.8102, 0.25, 0.3793], ["Zn", "2e", 0.6268, 0.25, 0.8092], ["F", "2e", 0.3476, 0.25, 0.6041], ["F", "2e", 0.5098, 0.25, 0.0365], ["F", "4f", 0.094, 0.5091, 0.1764]], "relaxed_in": "r²SCAN", "starting_structure": "a calculated one from the Alexandria database"}, "ground_state": {"method": "r²SCAN", "program": "dft", "energy_above_hull_meV_per_atom": 110, "magnetic_order": "none"}, "notes_on_the_results": {"notes": ["Every transition is moved up by 0.81 eV, which makes the least direct gap 5.28 eV, as in HSE06. The band gap in HSE06 is 5.24 eV, and without phonons nothing is absorbed between the two.", "The transition across r²SCAN's least direct gap, at a point near k = (0, 0.34, 0.5), is allowed: its Kane energy 2|p|²/m is 1.47 eV, as a mean over polarisations.", "Some polarisation reaches 1 per μm at 5.28 eV, and at 5.60 eV all of them do, a spread of 0.32 eV. The first polarisation lies along b and the last at 9° from a, 90° apart.", "Up to 12 eV, the mean ε₂, smoothed by 0.1 eV, has peaks of 2.9 at 6.0 eV, 3.1 at 7.2 eV and 2.8 at 8.5 eV.", "Spin–orbit coupling, which is left out, narrows the least direct gap by 0.15 eV, and may move the onsets by as much."]}, "run_times": {"this_property": ["HSE06 single point with band energies (14 atoms, 24 k-points, bands at 9 k-points): 14 s on 16 vCPUs (Intel Xeon).", "r²SCAN single point with independent-particle optics (14 atoms, 90 k-points, 45-point k-mesh for the optics, 100 bands, k·p interpolation between the k-points): 35 s on 4 vCPUs (Intel Xeon).", "r²SCAN single point with independent-particle optics (14 atoms, 90 k-points, 1 k-point for the optics, 26 empty bands): 19 s on 4 vCPUs (Intel Xeon).", "Together these used 7.3 vCPU-minutes."]}}